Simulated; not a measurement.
{"formula": "CsSCN", "space_group": "Pnma", "property": "relaxed structure and ground state", "method": {"name": "revPBE+D3", "program": "dft", "in_general": "The crystal is relaxed with density functional theory in a plane-wave PAW code, using revPBE+D3, with spin. That is revPBE, a GGA functional, with the D3(BJ) correction for dispersion forces. DFT starts from a learned potential's guess (PET-MAD or PET-OMat) where that lies near the starting structure, and from the starting structure too where the guess goes far. A few collinear magnetic orders are tried wherever a moment survives, and the relaxation keeps the starting symmetry unless such an order lowers it. All this is at 0 K, for perfectly ordered crystals, without zero-point energy, spin–orbit coupling or a Hubbard U."}, "values": {"volume_Å3_per_atom": 27.7, "density_g_per_cm3": 2.86, "formation_energy_eV_per_atom": -0.478, "band_gap_eV": 4.46, "least_direct_gap_eV": 4.46, "magnetic_order": "none"}, "structure": {"cell": {"a": 8.132, "b": 6.457, "c": 8.44}, "sites": [["Cs", "4c", 0.1746, 0.25, 0.1054], ["C", "4c", 0.1705, 0.25, 0.5587], ["N", "4c", 0.284, 0.25, 0.4697], ["S", "4c", 0.0164, 0.25, 0.6845]], "relaxed_in": "revPBE+D3", "starting_structure": "a calculated one from the Materials Project", "before_relaxation": {"space_group": "Pnma", "cell": {"a": 8.129, "b": 6.44, "c": 8.51}, "sites": [["Cs", "4c", 0.1805, 0.25, 0.1048], ["C", "4c", 0.1735, 0.25, 0.5589], ["N", "4c", 0.285, 0.25, 0.4678], ["S", "4c", 0.0241, 0.25, 0.6874]]}}, "notes_on_the_results": {"notes": ["Relaxed CsSCN: space group Pnma, 16 atoms in the primitive cell, 27.70 Å³ per atom, 2.86 g/cm³", "Neighbours: Cs has 4 N (1 at 3.20, 1 at 3.24 and 2 at 3.44 Å), 3 C (2 at 3.49 and 1 at 3.83 Å) and 4 S (1 at 3.70, 1 at 3.78 and 2 at 4.00 Å) [2 more S at 4.15 Å]. C has 1 N at 1.19 Å, 1 S at 1.64 Å (N–C–S 179°) and 2 Cs at 3.49 Å. N has 1 C at 1.19 Å and 4 Cs (1 at 3.20, 1 at 3.24 and 2 at 3.44 Å). S has 1 C at 1.64 Å and 4 Cs (1 at 3.70, 1 at 3.78 and 2 at 4.00 Å).", "Formation energy: −0.478 eV per atom, from bcc Cs (space group Im-3m), graphite (space group P6_3/mmc), N₂ molecules and orthorhombic S₈ (space group Fddd).", "Magnetism: no moments survive from a start with parallel spins.", "Band gap (revPBE+D3): 4.46 eV, direct, at a point near k = (0, 0.2, 0.5). The valence bands are as high at the zone-boundary point k = (0, 0.5, 0.5), to within 0.01 eV. Here k is in the reciprocal axes of the conventional cell."]}, "run_times": {"this_calculation": ["revPBE+D3 single point, 2 runs (16 atoms): 12 s (96 k-points) and 13 s (24 k-points, spin-polarised) on 4 vCPUs (Intel Xeon).", "revPBE+D3 relaxation (16 atoms, 24 k-points, 6 steps): 14 s on 4 vCPUs (Intel Xeon).", "revPBE+D3 single point with band energies (16 atoms, 24 k-points, bands at 59 k-points): 11 s on 16 vCPUs (Intel Xeon).", "revPBE+D3 single point with band energies, 2 runs (16 atoms, 24 k-points): 6 s (bands at 10 k-points) and 13 s (bands at 27 k-points) on 4 vCPUs (Intel Xeon).", "s-dftd3, D3 dispersion energies at several volumes (16 atoms): 1 s on 4 vCPUs (Intel Xeon).", "Together these used 6.9 vCPU-minutes."]}}